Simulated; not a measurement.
{"formula": "FeNiSb4", "space_group": "P2/m", "property": "magnetic ground state among collinear orders", "method": {"name": "r²SCAN", "program": "dft", "known_error": "On metals of V to Ni other than oxides and halides in our tests, it told rightly whether a magnet has a net moment or is an antiferromagnet in 82 of 96, made strong magnets' net moments 14% too large on average, and gave moments to 13 of 22 that have no magnetic order. Its competing phases and elements may have used any of our builds. Put on one zero, their energies agreed within 0.13 meV per atom in nine of ten, but about one magnetic run in fifty ended in another state."}, "notes": ["The moments are spins alone, and a site's is that within a sphere whose radius is about 0.4 of its atom's shortest bond.", "The values with spin–orbit coupling rest on a further run, with no atom moved and the spins started along c. All the others leave it out.", "r²SCAN puts the magnetic metals Cr, Fe and Co too low in energy beside many of their compounds, so one that has been made can seem unstable, most of all where that element is among its competing phases.", "Plain r²SCAN's moments in the antiferromagnetic metals that we tested were about right where the measured ones are large, but 1 to 2 μB too high where those are about 2 μB or less. Plain r²SCAN also gives moments, small or large, to many metals that have no magnetic order."], "caution": "Some of these results are doubtful; see the notes after them.", "structure": {"cell": {"a": 5.536, "b": 3.51, "c": 6.425, "beta": 90.32}, "sites": [["Fe", "1a", 0, 0, 0], ["Ni", "1h", 0.5, 0.5, 0.5], ["Sb", "2m", 0.2002, 0, 0.3573], ["Sb", "2n", 0.2979, 0.5, 0.859]], "relaxed_in": "r²SCAN", "starting_structure": "a calculated one from the Materials Project"}, "values": {"magnetic_order": "antiferromagnetic", "kind_of_order_is_decided_in_this_method": true, "net_moment_μB_per_formula_unit": 0.0, "site_moments_μB": {"Fe": [1.44, -1.44]}, "with_spin_orbit": {"sizes_of_spin_moments_μB": {"Fe": 1.45}}, "without_it_on_the_same_k_points": {"sizes_of_spin_moments_μB": {"Fe": 1.45}}, "list_of_orders": [{"order": "the ground state's order (spins opposed in none of the Fe–Fe pairs at 3.55 Å, none at 5.48 Å and all at 6.42 Å)", "energy_meV_per_magnetic_atom": -16.8}, {"order": "spins opposed in none of the Fe–Fe pairs at 3.55 Å, half at 5.48 Å and all at 6.42 Å", "energy_meV_per_magnetic_atom": -13.9}, {"order": "spins opposed in none of the Fe–Fe pairs at 3.55 Å, all at 5.48 Å and all at 6.42 Å", "energy_meV_per_magnetic_atom": -10.3}, {"order": "spins opposed in none of the Fe–Fe pairs at 3.55 Å, all at 5.48 Å and none at 6.42 Å", "energy_meV_per_magnetic_atom": -6.6}, {"order": "parallel spins", "energy_meV_per_magnetic_atom": 0}, {"order": "spins opposed in all of the Fe–Fe pairs at 3.55 Å, none at 5.48 Å and none at 6.42 Å", "energy_meV_per_magnetic_atom": 27}]}, "ground_state": {"method": "r²SCAN", "program": "dft", "energy_above_hull_meV_per_atom": 41}, "notes_on_the_results": {"notes": ["By their coarse meshes of k-points, the list's energies can be several meV off.", "Spins are parallel out to 5.54 Å, and opposed in all of the Fe–Fe pairs at 6.43 Å and in none at 6.55 Å. The spins form alternating (001) layers, 6.4 Å apart.", "This is the lowest state found from 15 collinear starts. The list's distances and energies, per Fe, are from rougher runs with fewer k-points, on the structure relaxed from parallel spins. With the two compared states relaxed and with the full k-points, this state lies 13.8 meV per Fe below parallel spins. The list leaves out further states, from +8.2 up."]}}